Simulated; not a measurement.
{"formula": "PuBrF2", "space_group": "Cmcm", "property": "Bader charges", "method": {"name": "r²SCAN+U (U = 1 eV on Pu), with Bader's analysis of the density", "program": "our DFT code", "known_error": "In our tests on over 100 crystals, our DFT code's and VASP's mean charges of an element differed by 0.01 e in the median, and by about 0.3 e at most, in perchlorates, where our DFT code's match a calculation with all the electrons."}, "notes": ["A Bader charge is not an oxidation state: in a salt it's usually smaller, and in an alloy it also counts how the atoms share the space.", "Our own script averages the atoms' charges, and gives any maximum of the density on a bond between two like atoms of a non-metal or metalloid to those atoms.", "The values leave out spin–orbit coupling.", "The remaining notes are on the crystal's structure and ground state.", "r²SCAN+U can choose the wrong magnetic order, or give one to a crystal that really has none."], "caution": "The crystal's structure or ground state is in some doubt; see the notes after the results.", "structure": {"cell": {"a": 3.998, "b": 10.797, "c": 7.07}, "sites": [["Pu", "4c", 0, 0.2279, 0.25], ["Br", "4c", 0, 0.9488, 0.25], ["F", "8f", 0, 0.314, 0.5645]], "relaxed_in": "r²SCAN+U (U = 1 eV on Pu)", "starting_structure": "a calculated one from the Alexandria database"}, "values": {"mean_charges_e": {"Pu": 2.27, "Br": -0.68, "F": -0.8}, "mean_basin_volumes_Å3": {"Pu": 18.0, "Br": 32.9, "F": 12.7}}, "ground_state": {"method": "r²SCAN+U", "program": "our DFT code", "energy_above_hull_meV_per_atom": 24, "magnetic_order": "ferromagnetic", "kind_of_order_is_decided_in_this_method": false}, "notes_on_the_results": {"notes": ["The remaining notes are on the crystal's structure and ground state.", "The ground state's moments on plutonium are the spins alone, without the orbital moments that spin–orbit coupling brings. The real moments on plutonium, and their order, may be quite different, or they may vanish.", "The magnetic order is undecided, since the lowest states are too close to rank with confidence.", "The gap depends on the order: in r²SCAN+U and on the same k-points, another state, with opposed spins and no net moment, has a gap that is 0.05 eV wider."]}, "run_times": {"this_property": ["Our DFT code, r²SCAN+U single point with Bader charges (8 atoms, 320 k-points, spin-polarised): 91 s on 4 vCPUs (Intel Xeon)."]}}